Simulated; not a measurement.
{"formula": "ZrF4", "space_group": "P2_1/c", "property": "point defect", "of": {"defect": "Sb on Zr's site"}, "method": {"name": "r²SCAN supercell at one k-point, searched from several starting structures in PBEsol, corrected for its size, and set against HSE06's band edges", "program": "VASP 6.6.1, with our DFT code for the band edges and the permittivity, and pydefect 0.10.1 for the correction", "known_error": "Twenty donors' levels were 0.15 eV from measured ones on average, but the seven deeper than 0.1 eV were 0.4 off and the worst 1.4; formation energies were 0.5 eV off for Schottky and Frenkel pairs, nearly all in halides, and a like calculation of neutral oxygen vacancies was 0.8 eV off."}, "notes": ["Charges from +1 to −1 were calculated, in a supercell of 80 atoms whose images lie 10.1 Å apart. There, at one mean-value k-point, away from Γ, VASP relaxed eleven defect structures with PBEsol, and then, with r²SCAN, the best at each charge that the defect held. A relaxation stops, often at its first step in the second functional, once it is predicted to gain under 4 meV more in the first or 8 meV in the second, and that gain is counted. One that runs out of steps may have up to 50 meV left. The size correction (after Kumagai and Oba) uses a static permittivity of 8.7 to 12.4 by axis.", "The remaining notes are on the crystal's structure and ground state.", "The measured crystal that matches it was made under high pressure, and may be only metastable at normal pressure.", "The gap of a halide in r²SCAN is typically 25 to 35% too narrow, by our tests."], "caution": "Some of these results are doubtful; see the notes after them.", "values": {"host_band_gap_eV": 7.84, "stable_charges": [1, -1], "transition_levels": [{"charges": "+1/-1", "above_valence_band_eV": 4.38, "below_conduction_band_eV": 3.46}], "formation_energy_with_fermi_level_at_valence_band_top_eV": {"+1": -3.16, "0": 1.49, "-1": 5.6}, "formation_energy_with_fermi_level_in_mid_gap_eV": 0.76, "growth_for_these_energies": {"favours_the_defect": "most", "chemical_potentials_from_elements_at_0_K_eV": {"Sb": -4.25, "Zr": -12.1}, "in_equilibrium_with": ["solid SbF₄ from the Materials Project"]}, "capture_of_a_carrier": {"charge_before": -1, "captures": "hole", "zero_phonon_line_eV": 4.11, "relaxation_energy_eV": 1.6, "mean_phonon_energy_meV": 62, "huang_rhys_factor": 25.6, "classical_barrier_to_nonradiative_capture_eV": 0.99, "emission_peak_if_radiative_eV": 2.51, "emission_width_at_300_K_eV": 0.81}}, "structure": {"cell": {"a": 5.589, "b": 5.602, "c": 7.98, "beta": 105.91}, "sites": [["Zr", "4e", 0.2117, 0.1666, 0.1698], ["F", "4e", 0.0053, 0.0399, 0.7086], ["F", "4e", 0.1414, 0.6578, 0.5213], ["F", "4e", 0.3131, 0.2405, 0.4522], ["F", "4e", 0.4827, 0.0423, 0.7348]], "relaxed_in": "r²SCAN", "starting_structure": "a measured one from the Crystallography Open Database"}, "ground_state": {"method": "r²SCAN", "program": "our DFT code", "energy_above_hull_meV_per_atom": 0, "magnetic_order": "none"}, "notes_on_the_results": {"notes": ["Aligned by the mean electrostatic potential, HSE06's valence-band top lies 1.06 eV below r²SCAN's, and its conduction-band bottom 0.49 eV above r²SCAN's, whose gap is 6.29 eV with the supercell's settings. Unless it is said below, a deep level stays put while those edges move, so its depth changes by that edge's shift.", "The level (+1/−1) takes more than one electron at once (negative U), and there the charge 0 lies 0.27 eV higher.", "At a charge of +1, it has 8 F at 1.92 to 2.12 Å, where Zr had 8 F at 2.04 to 2.21 Å. At a charge of −1, it has 8 F at 2.17 to 2.39 Å, where Zr had 8 F at 2.04 to 2.21 Å.", "At a charge of −1 the defect can capture a hole from the valence-band top, which frees 4.11 eV. The atoms then move, by 2.1 amu^½ Å in mass-weighted distance, and give 1.60 eV to phonons, so the emission peaks at 2.51 eV. Of that relaxation, 0.50 eV is the correction for the cell's size, mostly for the ions' polarisation beyond it. The motion and its forces are only those within the cell. By the forces that set off that motion, the phonons' mean energy is 62 meV, and so the Huang–Rhys factor is 26. That makes the band 0.74 eV wide at half its height in the cold, and 0.81 eV at 300 K. The two states' parabolas cross 0.99 eV up, which is the classical barrier to capture without light. Any error in HSE06's gap passes into these energies. This capture is at the level (0/−1), 4.11 eV above the valence-band top and 3.73 eV below the conduction-band bottom. That isn't among the levels above, since the state at a charge of 0 misses being stable by 0.27 eV where it comes nearest. In that state, with one unpaired electron and 42% of the atoms' spin on one Sb, it has 8 F at 2.04 to 2.27 Å, where Zr had 8 F at 2.04 to 2.21 Å. Stiff modes rule the phonons' mean energy, so the Huang–Rhys factor is a lower bound. The hole is taken from its band's edge, though by this method it first traps itself in this crystal, by 2.01 eV, which would lower the zero-phonon line by as much. In our tests in GaN, this method's emission peaks were 0.15 to 0.9 eV too low.", "F₂ is taken as no richer than at 1000 K and 1 bar, and all else is at 0 K. With the Fermi level less than 3.16 eV above the valence-band top, or less than 2.24 eV below the conduction-band bottom, its energy is below zero, so it would form until it had pushed the Fermi level back.", "Only the nearest neighbours are listed, so longer bonds may be left out. HSE06 often makes so wide a gap too narrow, by a few tenths of an eV or, in the widest, by over 2 eV, so levels may lie further from one edge or both than is given, and one just inside the true gap may be missed. The edges' error also passes into the formation energies of charged states, and of those with a shallow or localised carrier."]}, "run_times": {"this_property": ["Our DFT code, r²SCAN single point (20 atoms, 40 k-points): 8 s on 4 vCPUs (AMD EPYC).", "Our DFT code, HSE06 single point with band energies (20 atoms, 24 k-points, bands at 4 k-points): 82 s on 16 vCPUs (AMD EPYC).", "Our DFT code, r²SCAN single point with band energies (20 atoms, 90 k-points, bands at 4 k-points): 16 s on 4 vCPUs (AMD EPYC).", "Our DFT code, r²SCAN DFPT Γ-point phonons, permittivity and Born charges with their ground state (20 atoms, 40 k-points, further k-points of its own for the field's response): 41 s on 16 vCPUs (AMD EPYC).", "pydefect, finite-size charge corrections, 11 runs: 2 to 3 s each on 4 vCPUs (AMD EPYC), summing to 25 s.", "Its runs, timed or not, include those on the perfect crystal, and any on an element, but not those behind its hull of competing phases."]}}